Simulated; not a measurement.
{"formula": "AcZr2F11", "space_group": "Ibam", "property": "relaxed structure and formation energy", "method": {"name": "r²SCAN", "program": "dft", "known_error": "On oxides and halides in our tests, it missed measured formation enthalpies by 0.07 eV per atom and volumes by 1% on average."}, "notes": ["A learned potential took the relaxation's first steps, and DFT finished it. No distortion of lower symmetry was looked for, except any that an order of spins or orbitals brings, so the crystal may be unstable against one.", "The values with spin–orbit coupling rest on a further run, with no atom moved. All the others leave it out.", "The hull is built from a list of measured and predicted phases of these elements, in the same method. Most of those were relaxed by a learned potential and then loosely by DFT, which in a few left the potential's cell as it was.", "In our tests the cohesive energies of 22 transition metals missed by 0.4 eV per atom on average, and a compound carries its elements' errors in proportion.", "A label such as F1 counts that element's sites, in the structure's order.", "The formation energy is relative to fcc Ac, ω-Zr (lower in r²SCAN than its usual form) and F₂ molecules.", "Our list of phases has no other structure of this formula, so none was compared.", "Actinium has no stable isotope, so this crystal is radioactive.", "The gap of a halide in r²SCAN is typically 25 to 35% too narrow, by our tests."], "values": {"formation_energy_eV_per_atom": -4.186, "energy_above_hull_meV_per_atom": 11, "cohesive_energy_eV_per_atom": 5.94, "band_gap_eV": 6.78, "gap_is_direct": true, "least_direct_gap_eV": 6.78, "density_g_per_cm3": 4.45, "volume_Å3_per_atom": 16.5, "magnetic_order": "none", "formation_energy_with_spin_orbit_eV_per_atom": -4.184, "band_gap_with_spin_orbit_eV": 6.76, "least_direct_gap_with_spin_orbit_eV": 6.76, "dimensions_of_bonding": 3, "is_polar": false, "nearest_neighbours_Å": {"Zr–F": 2.03, "Ac–F": 2.51}, "neighbours": {"Ac": "8 F at 2.51 Å [AcF₈ square antiprism]", "Zr": "7 F at 2.03 to 2.13 Å", "F1": "2 Zr at 2.10 Å (180° apart)", "F2": "2 Zr at 2.09 and 2.13 Å (163° apart)", "F3": "1 Zr at 2.03 Å and 1 Ac at 2.51 Å", "F4": "1 Zr at 2.04 Å and 1 Ac at 2.51 Å"}, "lowest_mixture_of_other_formulas": [{"formula": "ZrF4", "space_group": "P2_1/c", "share_of_atoms": 0.714, "formation_energy_eV_per_atom": -4.045, "structure_is_from": "the Materials Project"}, {"formula": "AcF3", "space_group": "P6_3cm", "share_of_atoms": 0.286, "formation_energy_eV_per_atom": -4.577, "structure_is_by_analogy": true}], "energy_above_that_mixture_meV_per_atom": 11}, "structure": {"cell": {"a": 7.839, "b": 10.246, "c": 11.503}, "sites": [["Ac", "4a", 0, 0, 0.25], ["Zr", "8j", 0.1294, 0.32, 0], ["F", "4d", 0.5, 0, 0], ["F", "8j", 0.1319, 0.7202, 0], ["F", "16k", 0.1027, 0.1901, 0.1321], ["F", "16k", 0.2406, 0.0779, 0.3763]], "relaxed_in": "r²SCAN", "before_relaxation": {"source": "a calculated one from the Alexandria database", "space_group": "Ibam", "cell": {"a": 7.945, "b": 10.356, "c": 11.544}, "sites": [["Ac", "4a", 0, 0, 0.25], ["Zr", "8j", 0.1305, 0.3196, 0], ["F", "4d", 0.5, 0, 0], ["F", "8j", 0.1304, 0.7196, 0], ["F", "16k", 0.1035, 0.1881, 0.1325], ["F", "16k", 0.2401, 0.0784, 0.3747]]}}, "notes_on_the_results": {"notes": ["Through its 8 F, Ac shares corners with 8 Zr. Through its 7 F, Zr shares corners with 4 Ac and 3 Zr.", "The relaxed crystal is itself among the listed phases, one built by analogy.", "No moments survive from a start with parallel spins.", "The band gap is direct, at the zone-boundary point k = (0, 0, 1). The conduction bands are as low at Γ, to within 0.01 eV. Here k is in the reciprocal axes of the conventional cell."]}, "run_times": {"relaxation_and_ground_state": ["The learned potential PET-MAD, first guess at the structure, which DFT may not use (28 atoms): 13 s on 4 vCPUs (Intel Xeon).", "r²SCAN single point, 2 runs (28 atoms): 26 s (16 k-points) and 78 s (3×3×3 k-mesh, spin-polarised) on 4 vCPUs (Intel Xeon).", "r²SCAN single point (28 atoms, 96 k-points): 24 s on 16 vCPUs (Intel Xeon).", "r²SCAN relaxation (28 atoms, 3×3×3 k-mesh, 7 steps): 36 s on 16 vCPUs (AMD EPYC).", "r²SCAN single point with band energies (28 atoms, 3×3×3 k-mesh, bands at 53 k-points): 35 s on 16 vCPUs (Intel Xeon).", "r²SCAN single point with band energies (28 atoms, 3×3×3 k-mesh, bands at 8 k-points): 51 s on 4 vCPUs (Intel Xeon).", "r²SCAN+SOC single point with band energies (28 atoms, 16 k-points, bands at 11 k-points): 3.4 min on 16 vCPUs (Intel Xeon).", "Together these used 90 vCPU-minutes."]}}